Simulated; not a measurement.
{"formula": "Na2AcNpO6", "space_group": "P2_1/c", "property": "band gap", "method": {"name": "HSE06, without phonons or spin–orbit coupling, but for the values that name the coupling", "program": "dft", "known_error": "In our three tests on gaps that end in an empty f level, HSE06 without spin–orbit coupling lay 0 to 1.1 eV above the measured optical gap."}, "notes": ["The change that spin–orbit coupling makes to the gap is from HSE06 made self-consistent with it.", "Coordinates of k are in the reciprocal axes of the conventional cell."], "structure": {"cell": {"a": 5.83, "b": 6.105, "c": 10.24, "beta": 124.34}, "sites": [["Na", "4e", 0.2332, 0.0379, 0.7338], ["Ac", "2a", 0, 0, 0], ["Np", "2d", 0.5, 0, 0.5], ["O", "4e", 0.1635, 0.1573, 0.4571], ["O", "4e", 0.2684, 0.7235, 0.419], ["O", "4e", 0.3939, 0.079, 0.2796]], "relaxed_in": "r²SCAN", "starting_structure": "a calculated one from the Alexandria database"}, "values": {"band_gap_eV": 3.12, "gap_type": "direct", "valence_top_at": "Γ", "conduction_bottom_at": "Γ", "least_direct_gap_eV": 3.12, "band_gap_with_spin_orbit_eV": 2.57, "gap_type_with_spin_orbit": "indirect", "least_direct_gap_with_spin_orbit_eV": 2.62}, "ground_state": {"method": "r²SCAN", "program": "dft", "energy_above_hull_meV_per_atom": 47, "band_gap_eV": 1.39, "band_gap_with_spin_orbit_eV": 0.92, "magnetic_order": "none"}, "notes_on_the_results": {"notes": ["The conduction bands are as low at the zone-boundary point k = (0.5, 0, 0), to within 0.01 eV."]}, "run_times": {"this_property": ["HSE06 single point with band energies, 2 runs (20 atoms): 38 s (18 k-points, bands at 1 k-point) and 4.1 min (60 k-points, bands at 7 k-points) on 32 vCPUs (AMD EPYC).", "HSE06+SOC single point with band energies (20 atoms, 18 k-points, bands at 1 k-point): 15 min on 32 vCPUs (Intel Xeon).", "Together these used 11 vCPU-hours."]}}